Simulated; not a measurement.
{"formula": "MnV2TeO7", "space_group": "P-1", "property": "lattice thermal conductivity", "of": {"temperature_K": 300}, "method": {"name": "the phonons' Boltzmann equation with three-phonon, four-phonon and isotope scattering but none by spins, and wave-like tunnelling between branches, on forces from r²SCAN+U", "program": "The DFT code, phono3py 4.13 and FourPhonon 1.3, with our own scripts for the force constants", "known_error": "In our test of r²SCAN near 300 K on 44 crystals that are bonded in three dimensions, it lay typically 13% above single crystals' measured values and 50% above polycrystals', and one in ten was off by a factor of 2. None of those was a metal or a magnet, or held hydrogen."}, "notes": ["The conductivity is a mean over directions, for the perfect lattice as it is at 0 K, whether or not that survives to this temperature.", "The force constants were fitted to the forces in 142 randomly displaced supercells, with Born charges found by perturbation theory with PBEsol+U, on the crystal as relaxed in that, with a U of 3.9 eV on Mn and 2.4 eV on V.", "The forces are those of the ferromagnetic state that was calculated, at 0 K. Heat that the spins carry is left out, and so is their scattering of phonons. That scattering would lower the lattice's part, above all where the spins are disordered. In our test at 300 K, MnF₂, MnO and MnTe, and NiO and Fe₂O₃ with a U, came out at 0.7 to 1.4 times their measured conductivities, but Cr₂O₃ at 3.4 times.", "The strongest bonds set the cubic forces' share, which says little of a loosely held atom.", "The carriers' medians are weighted by the heat that each mode carries, and that of the free path needn't be the product of the other two. These medians follow whichever modes still carry the heat, so more scattering can raise them.", "Branches are counted from the lowest at each wavevector.", "The phonons' mesh has 343 wavevectors, and a listed mode's share of the heat is that of all its equivalent wavevectors together. The modes nearest Γ also stand for the longer waves that the mesh misses, so their shares, and those of the lowest frequencies, depend on the mesh.", "Tunnelling between branches is in the conductivity, and is left out of the shares of the heat and of the medians.", "An element's sites are numbered in the order in which the structure lists them.", "The heat capacity and the diffusivity too are the vibrations' alone.", "Wavevectors q are in the reciprocal axes of the conventional cell.", "The values leave out spin–orbit coupling.", "The remaining notes are on the crystal's structure and ground state.", "In our tests on oxides, the gap in r²SCAN with a U missed measured ones by 0.5 eV on average, and was about as often too wide as too narrow.", "r²SCAN+U can choose the wrong magnetic order, or give one to a crystal that really has none."], "structure": {"cell": {"a": 6.71, "b": 6.906, "c": 7.843, "alpha": 94.22, "beta": 113.66, "gamma": 114.83}, "sites": [["Mn", "2i", 0.0573, 0.4322, 0.3213], ["V", "2i", 0.0081, 0.0671, 0.8268], ["V", "2i", 0.4737, 0.6129, 0.8306], ["Te", "2i", 0.4452, 0.8088, 0.2143], ["O", "2i", 0.0529, 0.1317, 0.3474], ["O", "2i", 0.1542, 0.7568, 0.2463], ["O", "2i", 0.2345, 0.0911, 0.0852], ["O", "2i", 0.2509, 0.595, 0.6173], ["O", "2i", 0.2888, 0.7251, 0.9417], ["O", "2i", 0.3224, 0.3181, 0.8667], ["O", "2i", 0.3538, 0.5147, 0.2457]], "relaxed_in": "r²SCAN+U (U = 1.7 eV on Mn and 1 eV on V)", "starting_structure": "a measured one from the Crystallography Open Database"}, "values": {"conductivity_W_per_m_K": 4.9, "conductivity_by_axis_W_per_m_K": {"a": 6.3, "b": 5.4, "c": 4.2}, "principal_conductivities_W_per_m_K": [3.4, 5.0, 6.4], "isotopically_pure_conductivity_W_per_m_K": 4.9, "conductivity_in_100_nm_grains_W_per_m_K": 3.0, "conductivity_by_axis_within_one_100_nm_grain_W_per_m_K": {"a": 4.2, "b": 3.5, "c": 2.3}, "frequency_below_which_heat_is_carried_in_100_nm_grains_cm-1": {"50%": 56, "90%": 197}, "percent_of_heat_by_the_lowest_three_branches_in_100_nm_grains": 75, "lattice_thermal_diffusivity_mm2_per_s": 2.1, "isochoric_heat_capacity_MJ_per_m3_K": 2.37, "heat_carriers": {"median_free_path_nm": 61, "median_speed_km_per_s": 2.7, "median_lifetime_ps": 17, "percent_of_heat_capacity_that_carries_half_the_heat": 0.55}, "frequency_below_which_heat_is_carried_cm-1": {"50%": 48, "90%": 132}, "percent_of_heat_by_frequency_cm-1": {"0 to 25": 13, "25 to 50": 43, "50 to 75": 26, "75 to 100": 6, "100 to 125": 2, "125 to 150": 2, "150 to 175": 1, "175 to 200": 1, "200 to 225": 1, "over 225": 5}, "percent_of_heat_by_branch": {"1": 32, "2": 30, "3": 22, "4": 2, "5": 1, "6": 1, "7 to 66": 12}, "modes_that_carry_the_most_heat": [{"branch": 1, "at": "q = (0, 0, 1/7)", "equivalent_wavevectors": 2, "frequency_cm-1": 14, "speed_km_per_s": 2.0, "lifetime_ps": 260, "percent_of_heat": 3.2}, {"branch": 3, "at": "q = (0, 0, 1/7)", "equivalent_wavevectors": 2, "frequency_cm-1": 28, "speed_km_per_s": 3.9, "lifetime_ps": 58, "percent_of_heat": 2.6}, {"branch": 2, "at": "q = (0, 1/7, 0)", "equivalent_wavevectors": 2, "frequency_cm-1": 27, "speed_km_per_s": 3.3, "lifetime_ps": 68, "percent_of_heat": 2.5}, {"branch": 1, "at": "q = (1/7, 0, −1/7)", "equivalent_wavevectors": 2, "frequency_cm-1": 20, "speed_km_per_s": 2.6, "lifetime_ps": 100, "percent_of_heat": 2.5}, {"branch": 3, "at": "q = (0, 1/7, 0)", "equivalent_wavevectors": 2, "frequency_cm-1": 42, "speed_km_per_s": 5.0, "lifetime_ps": 24, "percent_of_heat": 2.1}, {"branch": 2, "at": "q = (1/7, 0, 0)", "equivalent_wavevectors": 2, "frequency_cm-1": 28, "speed_km_per_s": 3.3, "lifetime_ps": 57, "percent_of_heat": 2.0}, {"branch": 2, "at": "q = (1/7, 0, −1/7)", "equivalent_wavevectors": 2, "frequency_cm-1": 29, "speed_km_per_s": 3.5, "lifetime_ps": 44, "percent_of_heat": 1.8}, {"branch": 2, "at": "q = (0, 0, 1/7)", "equivalent_wavevectors": 2, "frequency_cm-1": 16, "speed_km_per_s": 2.2, "lifetime_ps": 120, "percent_of_heat": 1.8}], "heat_capacity_weighted_anharmonic_linewidth_percent_of_frequency": 1.9, "cubic_forces_at_classical_thermal_displacements_percent_of_harmonic": 15, "four_phonon_percent_of_heat_carrying_phonons_scattering": 5, "tunnelling_percent_of_conductivity": 7}, "ground_state": {"method": "r²SCAN+U", "program": "dft", "energy_above_hull_meV_per_atom": 0, "magnetic_order": "ferromagnetic"}, "notes_on_the_results": {"notes": ["The direction of the lowest principal value lies 8° from the normal to a and b.", "The conductivity would be 5% higher without four-phonon scattering, and unchanged in the relaxation-time approximation.", "Our own correction for the longest sound waves, which phono3py's mesh samples poorly, gives 17% of the conductivity.", "The grains' walls are taken to scatter every phonon. The conductivity in grains includes 0.33 W/(m K) of tunnelling, which was calculated again with the walls' scattering added to the modes' widths. The values by axis within one grain include tunnelling.", "Tunnelling isn't calculated again for the mean values without four-phonon scattering and with one isotope of each element, but is held at 0.33 W/(m K).", "By the fitted force constants, the lowest optical mode at Γ is 82 cm⁻¹, with 74% of its kinetic energy on Te, 13% on O and 11% on V; and the lowest mode of the waves that double the cell, at q = (0, 0, 1/2), is 35 cm⁻¹, with 37% of its kinetic energy on Te, 26% on O, 24% on V (12% on V1 and 12% on V2) and 13% on Mn. Under 40 cm⁻¹ the fit can be off by tens of cm⁻¹, and can hide a weak instability. A mode can be low because its atoms are heavy, so these shares needn't show which atom is held most loosely.", "A separate calculation of its harmonic spectrum, by frozen waves, found no imaginary mode at its own wavevectors."]}, "run_times": {"this_property": ["Drawing of randomly displaced supercells: 5 s on 4 vCPUs (Intel Xeon).", "r²SCAN+U single point, 146 runs (spin-polarised): from 16 s (66 atoms, 6 k-points) to 5.2 min (110 atoms, 12 k-points) on 16 vCPUs, summing to 2.8 h.", "PBEsol+U single point, 4 runs (22 atoms, spin-polarised): from 24 s (3×3×3 k-mesh, light settings) to 54 s (36 k-points) on 4 vCPUs (Intel Xeon), summing to 2.5 min.", "PBEsol+U single point (22 atoms, 150 k-points, spin-polarised): 46 s on 16 vCPUs (Intel Xeon).", "PBEsol+U search for the lowest filling of the orbitals, 2 runs (22 atoms, 12 k-points, spin-polarised, light settings): 17 to 55 s each on 4 vCPUs (Intel Xeon).", "PBEsol+U relaxation (22 atoms, 36 k-points, spin-polarised, 7 steps): 14 s on 16 vCPUs (AMD EPYC).", "PBEsol+U single point with band energies, 3 runs (22 atoms, 150 k-points, spin-polarised): from 16 s (bands at 15 k-points) to 54 s (bands at 44 k-points) on 16 vCPUs, summing to 91 s.", "PBEsol+U DFPT permittivity and Born charges with their ground state (22 atoms, 80 k-points, further k-points of its own for the field's response, spin-polarised): 3.2 min on 16 vCPUs (Intel Xeon).", "phono3py and FourPhonon, phonon Boltzmann transport with three-phonon scattering and randomly sampled four-phonon processes, after a fit of force constants to given forces (22 atoms, 343 three-phonon q-points): 18 min on 16 vCPUs (Intel Xeon).", "Together these used 51 vCPU-hours."]}}